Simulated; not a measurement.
{"formula": "BiInTe2", "space_group": "R-3m", "property": "surface energy and work function", "of": {"face": "(1 0 -1 1)", "termination": "half a plane of In, with Te at 0.96 Å beneath it as cut"}, "method": {"name": "r²SCAN+rVV10 on a slab", "program": "dft", "known_error": "In our r²SCAN tests, work functions were 0.2 eV too low on average and up to 0.7 (37 faces of 16 crystals), and five elements' mean surface energies within 21% of measurement; compounds' are untested."}, "notes": ["The surface stress is rough: in our test on one face of a metal, it went from 0.8 to 1.9 N/m with the mesh and the thickness.", "The cut leaves half of one plane on each side, and a face that ends in a whole plane can have very different values.", "The cut breaks 8.8 In–Te (3.23 Å) and 5.9 Bi–Te (3.17 Å) bonds per nm², for the two new faces together.", "The slab is bare and stoichiometric. A learned potential (PET-OMat) chose its cut and starting positions, from which r²SCAN+rVV10 relaxed it. A reconstruction may have been missed, and no other thickness was tried.", "The values leave out spin–orbit coupling.", "The remaining notes are on the crystal's structure and ground state.", "The ground state's two gaps alone don't show whether spin–orbit coupling has inverted the bands."], "structure": {"cell": {"a": 4.517, "c": 22.269}, "sites": [["Bi", "3a", 0, 0, 0], ["In", "3b", 0, 0, 0.5], ["Te", "6c", 0, 0, 0.252]], "relaxed_in": "r²SCAN+rVV10", "starting_structure": "a calculated one from the Alexandria database", "slab": {"atoms": 32, "thickness_A": 15.4, "surface_cell": {"a": 7.87, "b": 9.04, "gamma": 73.3}}}, "values": {"surface_energy_J_per_m2": 0.44, "work_function_eV": 4.13, "tensile_surface_stress_averaged_over_directions_N_per_m": 0.3, "outer_atoms_move_out_from_slab_middle_A": {"In": -0.18}}, "ground_state": {"method": "r²SCAN+rVV10", "program": "dft", "energy_above_hull_meV_per_atom": 44, "magnetic_order": "none"}, "notes_on_the_results": {"notes": ["The slab has a gap of 0.17 eV, at whose middle the Fermi level is taken.", "Another cut of this face gives 0.45 J/m², as the mean of its two sides."]}, "run_times": {"this_property": ["The learned potential PET-OMat, first guess at the structure, which DFT may not use (4 atoms): 8 s on 4 vCPUs (Intel Xeon).", "The learned potential PET-OMat, screening and relaxations of candidate slabs, 3 runs (at most 112 atoms): from 27 s (1 face) to 2.2 min (13 faces) on 16 vCPUs, summing to 3.2 min.", "r²SCAN+rVV10 relaxation in a fixed cell (20 atoms, 32 k-points, cell with vacuum, 5 steps): 5 s on one H100 GPU.", "r²SCAN+rVV10 relaxation in a fixed cell (16 atoms, 40 k-points, cell with vacuum, 6 steps): 19 s on 16 vCPUs (AMD EPYC).", "r²SCAN+rVV10 single point, 3 runs: from 17 s (16 atoms, 84 k-points, cell with vacuum) to 22 s (8 atoms, 756 k-points) on 16 vCPUs (AMD EPYC), summing to 57 s.", "r²SCAN+rVV10 single point (4 atoms, 1,512 k-points): 42 s on 4 vCPUs (AMD EPYC 9R45).", "r²SCAN+rVV10 single point with band energies (16 atoms, 84 k-points, bands at 22 k-points, cell with vacuum): 53 s on 16 vCPUs (Intel Xeon).", "r²SCAN+rVV10 relaxation in a fixed cell, 2 runs (cell with vacuum): 48 s (16 atoms, 64 k-points, 7 steps) and 85 s (32 atoms, 20 k-points, 6 steps) on 16 vCPUs (AMD EPYC).", "r²SCAN+rVV10 single point, 3 runs: from 23 s (8 atoms, 714 k-points) to 68 s (32 atoms, 42 k-points, cell with vacuum) on 16 vCPUs (AMD EPYC), summing to 2.4 min.", "r²SCAN+rVV10 single point (4 atoms, 1,428 k-points): 55 s on 4 vCPUs (AMD EPYC).", "r²SCAN+rVV10 single point with band energies (32 atoms, 42 k-points, bands at 17 k-points, cell with vacuum): 1.8 min on 16 vCPUs (AMD EPYC).", "Together these used 3.3 vCPU-hours and 5 s of an H100.", "These runs were for 4 cuts of its faces together."]}}